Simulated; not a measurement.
{"property": "the formation energy of a kink in a step, from a kinked vicinal face", "crystal": "fcc Cu", "terrace": "(110)", "step": "the step along [1-10]", "kinked_faces": "(15 17 -3)", "series": ["Kinks in the step along [1-10] on Cu(110), by the kinks' spacing", "Kinks every 3 periods in the step along [1-10] between the (110) terraces of fcc crystals, by the crystal"], "method": "Plane-wave PAW DFT in VASP 6.6.1, in r²SCAN+rVV10, PBEsol, RPBE and LDA, with the dataset Cu (made for PBE), a cutoff of 400 eV and 0.3 eV of first-order Methfessel–Paxton smearing, from which the energies are extrapolated to none. In rVV10, b is 11.95. PBEsol relaxed the atoms, keeping their symmetry, until no force passed 0.006 eV/Å, with rough real-space projectors and at least 12 k-points in the whole zone. Each method's energy is a single point on that structure, stretched to the method's own bulk lattice, on at least 56 k-points in PBEsol and as dense a mesh in the others. Each slab's energy includes a small correction for the truncation of its Ewald sum. The runs have no spin. There is no spin–orbit, zero-point or thermal term. No reconstruction was tried, though some real faces and edges have one.", "definitions": "At a kink a step moves sideways by one row of atoms. Its energy is that of a vicinal face with regularly kinked steps, less that of its terraces, from flat slabs, and less that of the same length of straight step, from a vicinal face with nearly the same terraces' width and thickness. It includes the kinks' interaction at this spacing. The distance between thermal kinks is an estimate for independent single kinks with no vibrational entropy: a × (1 + exp(ε/kT)/2), where a is the spacing of the edge's atoms and ε is the kink's energy. Each slab was cut from the bulk crystal with a centre of inversion, so that its two faces are alike, and no atom is held. Lengths are in Å, and atoms are listed from the outermost in. Neighbours are those within 3.03 Å as cut. An atom's move and the mean change in its distances to them are from the slab as cut. Its d centre is the mean energy of its filled d states, relative to the Fermi level.", "kink_energy_meV": {"r²SCAN+rVV10": 173, "PBEsol": 172, "RPBE": 143, "LDA": 182}, "changes_in_PBEsol's_kink_energy_in_numerical_checks": {"slabs about 9.5 Å thick in place of 12.5": "+5 meV (3%)", "a k-mesh about 1.25 times as coarse each way": "-17 meV (10%)", "a k-mesh about 1.54 times as dense each way": "-2 meV (1%)"}, "mean_distance_between_thermal_kinks_nm": {"25 °C": {"r²SCAN+rVV10": 110.0, "PBEsol": 100.0, "RPBE": 33.0, "LDA": 150.0}, "200 °C": {"r²SCAN+rVV10": 9.1, "PBEsol": 8.7, "RPBE": 4.4, "LDA": 11.0}, "400 °C": {"r²SCAN+rVV10": 2.8, "PBEsol": 2.7, "RPBE": 1.7, "LDA": 3.2}}, "straight_step's_energy_at_this_thickness_meV_per_period": {"RPBE": 4}, "in_PBEsol": {"kinked_slabs": [{"kinks'_spacing_ang": 7.6, "terraces'_mean_width_ang": 9.5, "missing_neighbours_per_kink_beyond_the_straight_step's": 1.0, "face": "(15 17 -3)", "atoms": {"Cu": 79}, "thickness_in_the_terrace's_layers": 9.9, "cell_ang": [[8.371, 0.0, 0.0], [2.664, 8.702, 0.0], [0.0, 0.0, 24.2]], "upper_face's_atoms_that_lack_neighbours": ["Cu at 9.18 6.71 18.03; 6 neighbours; moved by +0.05 -0.01 -0.16; bonds -2.9%; d centre -2.33 eV", "Cu at 3.06 5.66 17.91; 7 neighbours; moved by +0.01 +0.00 -0.13; bonds -2.1%; d centre -2.42 eV", "Cu at 5.32 4.60 17.75; 7 neighbours; moved by -0.01 +0.01 -0.12; bonds -2.0%; d centre -2.42 eV", "Cu at 7.60 3.55 17.62; 7 neighbours; moved by -0.01 +0.02 -0.10; bonds -1.8%; d centre -2.40 eV", "Cu at 1.51 2.46 17.47; 7 neighbours; moved by -0.01 +0.00 -0.10; bonds -1.8%; d centre -2.40 eV", "Cu at 3.80 1.40 17.33; 7 neighbours; moved by -0.01 +0.00 -0.08; bonds -1.7%; d centre -2.39 eV", "Cu at 6.09 0.32 17.21; 8 neighbours; moved by +0.00 -0.01 -0.04; bonds -1.0%; d centre -2.48 eV", "Cu at 2.68 7.98 17.09; 9 neighbours; moved by +0.01 +0.01 +0.00; bonds -0.7%; d centre -2.57 eV", "Cu at 4.95 6.91 16.93; 9 neighbours; moved by +0.00 +0.01 -0.01; bonds -0.7%; d centre -2.57 eV", "Cu at 7.22 5.85 16.80; 10 neighbours; moved by -0.01 +0.01 +0.02; bonds -0.4%; d centre -2.69 eV", "Cu at 9.50 4.75 16.64; 11 neighbours; moved by -0.01 -0.03 +0.01; bonds -0.5%; d centre -2.83 eV", "Cu at 3.42 3.69 16.49; 11 neighbours; moved by -0.01 -0.02 +0.02; bonds -0.4%; d centre -2.82 eV", "Cu at 5.70 2.62 16.35; 11 neighbours; moved by -0.01 -0.03 +0.04; bonds -0.3%; d centre -2.82 eV", "Cu at 7.98 1.56 16.20; 11 neighbours; moved by -0.01 -0.02 +0.04; bonds -0.3%; d centre -2.81 eV", "Cu at 1.89 0.50 16.04; 11 neighbours; moved by -0.01 -0.02 +0.04; bonds -0.4%; d centre -2.82 eV", "Cu at 6.84 8.14 15.90; 11 neighbours; moved by -0.01 -0.01 +0.05; bonds -0.2%; d centre -2.81 eV"]}], "straight_slab": {"terraces'_width_ang": 8.9, "face": "(5 5 -1)", "atoms": {"Cu": 25}, "thickness_in_the_terrace's_layers": 10.0, "cell_ang": [[2.524, 0.0, 0.0], [1.262, 9.013, 0.0], [0.0, 0.0, 24.0]], "upper_face's_atoms_that_lack_neighbours": ["Cu at 2.52 6.37 17.88; 7 neighbours; moved by +0.00 +0.01 -0.12; bonds -1.8%; d centre -2.41 eV", "Cu at 2.52 2.82 17.41; 7 neighbours; moved by +0.00 +0.00 -0.09; bonds -1.8%; d centre -2.39 eV", "Cu at 1.26 8.32 17.00; 9 neighbours; moved by +0.00 +0.01 +0.00; bonds -0.6%; d centre -2.56 eV", "Cu at 1.26 4.75 16.53; 11 neighbours; moved by +0.00 -0.02 +0.03; bonds -0.4%; d centre -2.81 eV", "Cu at 1.26 1.21 16.05; 11 neighbours; moved by +0.00 -0.02 +0.05; bonds -0.3%; d centre -2.81 eV"]}}, "bulk_lattices_ang": {"r²SCAN+rVV10": {"a": 3.571}, "PBEsol": {"a": 3.57}, "RPBE": {"a": 3.677}, "LDA": {"a": 3.528}}, "run_times": ["r²SCAN+rVV10 fit of a bulk lattice, in VASP (1 atoms): 269 s on 16 vCPUs (AMD EPYC).", "PBEsol fit of a bulk lattice, in VASP (1 atoms): 50 s on 16 vCPUs (AMD EPYC).", "RPBE fit of a bulk lattice, in VASP (1 atoms): 55 s on 16 vCPUs (AMD EPYC).", "LDA fit of a bulk lattice, in VASP (1 atoms): 34 s on 16 vCPUs (AMD EPYC).", "PBEsol relaxation of a slab, in VASP, 18 runs (6 to 25 atoms): 163 to 4,644 s each on 16 vCPUs (AMD EPYC, Intel Xeon).", "r²SCAN+rVV10 single point of a slab, in VASP, 17 runs (6 to 25 atoms): 449 to 6,223 s each on 16 vCPUs (AMD EPYC, Intel Xeon).", "PBEsol relaxation of a slab, in VASP, 2 runs (60 to 79 atoms): 1,187 to 1,845 s each on 32 vCPUs (AMD EPYC, Intel Xeon).", "r²SCAN+rVV10 single point of a slab, in VASP (79 atoms): 6,228 s on 32 vCPUs (AMD EPYC).", "PBEsol single point of a slab, in VASP, 20 runs (6 to 25 atoms): 169 to 3,478 s each on 16 vCPUs (AMD EPYC, Intel Xeon).", "PBEsol single point of a slab, in VASP, 4 runs (60 to 79 atoms): 2,203 to 8,923 s each on 32 vCPUs (AMD EPYC, Intel Xeon).", "RPBE single point of a slab, in VASP, 17 runs (6 to 25 atoms): 142 to 3,280 s each on 16 vCPUs (AMD EPYC, Intel Xeon).", "RPBE single point of a slab, in VASP (79 atoms): 6,352 s on 32 vCPUs (AMD EPYC).", "LDA single point of a slab, in VASP, 17 runs (6 to 25 atoms): 107 to 4,640 s each on 16 vCPUs (AMD EPYC, Intel Xeon).", "LDA single point of a slab, in VASP (79 atoms): 4,419 s on 32 vCPUs (AMD EPYC)."]}